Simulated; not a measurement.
{"formula": "Fe5Ni7", "space_group": "C2/m", "property": "relaxed structure and formation energy", "method": {"name": "r²SCAN", "program": "dft", "known_error": "On magnetic metals in our tests, it missed measured formation enthalpies by 0.08 eV per atom and volumes by 2% on average. Its competing phases and elements may have used one too. Put on one zero, their energies agreed within 0.13 meV per atom in nine of ten, but about one magnetic run in fifty ended in another state."}, "notes": ["A learned potential took the relaxation's first steps, and DFT finished it. No distortion of lower symmetry was looked for, except any that an order of spins or orbitals brings, so the crystal may be unstable against one.", "The hull is built from a list of measured and predicted phases of these elements, in the same method. Most of those were relaxed by a learned potential and then loosely by DFT, which in a few left the potential's cell as it was.", "In our tests the cohesive energies of 22 transition metals missed by 0.4 eV per atom on average, and a compound carries its elements' errors in proportion.", "The states at the Fermi level are averaged over about 0.1 eV.", "A label such as Fe1 counts that element's sites, in the structure's order.", "The formation energy is relative to ferromagnetic bcc Fe and ferromagnetic fcc Ni.", "Our list of phases has no other structure of this formula, so none was compared.", "r²SCAN puts the magnetic metals Cr, Fe and Co too low in energy beside many of their compounds, so one that has been made can seem unstable, most of all where that element is among its competing phases. In our tests, the formation energies of CoSb, Co₂P, Zr₂Co, HfCo₂, FeGe, FeSi and Cr₃Si lay about 0.1 to 0.2 eV per atom above measured ones, but those of Pt's alloys with Cr or Fe (CrPt₃, FePt, FePt₃ and Fe₃Pt) lay about as far below.", "r²SCAN can give a metal moments that are too large, or that the real one lacks, and can choose the wrong order."], "structure": {"cell": {"a": 10.682, "b": 3.446, "c": 7.235, "beta": 90.55}, "sites": [["Fe", "2a", 0, 0, 0], ["Fe", "4i", 0.1683, 0, 0.2432], ["Fe", "4i", 0.3382, 0, 0.4922], ["Ni", "2c", 0, 0, 0.5], ["Ni", "4i", 0.1658, 0, 0.7507], ["Ni", "4i", 0.3327, 0, 0.9988], ["Ni", "4i", 0.4977, 0, 0.7497]], "relaxed_in": "r²SCAN", "before_relaxation": {"source": "a calculated one from the Alexandria database", "space_group": "C2/m", "cell": {"a": 10.55, "b": 3.534, "c": 7.238, "beta": 90.55}, "sites": [["Fe", "2a", 0, 0, 0], ["Fe", "4i", 0.1676, 0, 0.2434], ["Fe", "4i", 0.3365, 0, 0.493], ["Ni", "2c", 0, 0, 0.5], ["Ni", "4i", 0.1665, 0, 0.7502], ["Ni", "4i", 0.3333, 0, 0.9996], ["Ni", "4i", 0.4983, 0, 0.7492]]}}, "values": {"formation_energy_eV_per_atom": -0.067, "energy_above_hull_meV_per_atom": 46, "cohesive_energy_eV_per_atom": 4.72, "band_gap_eV": 0.0, "states_at_fermi_level_per_eV_per_atom": 0.64, "unenhanced_sommerfeld_coefficient_mJ_per_K2_per_mol_of_atoms": 1.52, "density_g_per_cm3": 8.6, "volume_Å3_per_atom": 11.1, "magnetic_order": "ferromagnetic", "kind_of_order_is_decided_in_this_method": true, "net_moment_μB_per_formula_unit": 19.15, "dimensions_of_bonding": 3, "is_polar": false, "nearest_neighbours_Å": {"Fe–Ni": 2.44}, "neighbours": {"Fe1": "10 Ni (4 at 2.48, 4 at 2.50 and 2 at 2.54 Å) and 2 Fe at 2.50 Å [cuboctahedron]", "Fe2": "8 Ni at 2.46 to 2.60 Å and 4 Fe (1 at 2.50, 1 at 2.54 and 2 at 2.58 Å) [cuboctahedron]", "Fe3": "7 Ni at 2.44 to 2.64 Å and 5 Fe (1 at 2.54, 2 at 2.56 and 2 at 2.58 Å) [cuboctahedron]", "Ni1, Ni2 and Ni4": "6 Fe at 2.44 to 2.64 Å and 6 Ni at 2.49 to 2.56 Å [cuboctahedron]", "Ni3": "5 Fe (2 at 2.46, 2 at 2.48 and 1 at 2.50 Å) and 7 Ni at 2.47 to 2.56 Å [cuboctahedron]"}, "lowest_mixture_of_other_formulas": [{"formula": "FeNi", "space_group": "P4/mmm", "share_of_atoms": 0.667, "formation_energy_eV_per_atom": -0.105, "structure_is_from": "the Materials Project"}, {"formula": "FeNi3", "space_group": "Pm-3m", "share_of_atoms": 0.333, "formation_energy_eV_per_atom": -0.13, "structure_is_from": "the Materials Project"}], "energy_above_that_mixture_meV_per_atom": 46}, "notes_on_the_results": {"notes": ["The relaxed crystal is itself among the listed phases, one from Alexandria."]}, "run_times": {"relaxation_and_ground_state": ["The learned potential PET-OMat, first guess at the structure, which DFT may not use (12 atoms): 14 s on 4 vCPUs (AMD EPYC).", "r²SCAN single point, 25 runs: from 14 s (12 atoms, 384 k-points, light settings) to 8.0 min (24 atoms, 375 k-points, spin-polarised) on 4 vCPUs, summing to 42 min.", "r²SCAN single point, 2 runs (24 atoms, 192 k-points, spin-polarised, light settings): 3 s each on one H100 GPU.", "r²SCAN single point, 4 runs (spin-polarised): from 21 s (12 atoms, 750 k-points) to 79 s (24 atoms, 192 k-points, light settings) on 16 vCPUs (AMD EPYC), summing to 2.9 min.", "r²SCAN relaxation (12 atoms, 288 k-points, spin-polarised, 7 steps): 88 s on 4 vCPUs (Intel Xeon 6975P-C).", "r²SCAN relaxation, 2 runs (spin-polarised, 6 steps): 5 s (24 atoms, 144 k-points) and 5 s (12 atoms, 750 k-points) on one H100 GPU.", "r²SCAN relaxation (24 atoms, 144 k-points, spin-polarised, 8 steps): 2.5 min on 16 vCPUs (AMD EPYC).", "r²SCAN single point (12 atoms, 384 k-points, spin-polarised, light settings): 1.8 min on 4 vCPUs (AMD EPYC).", "r²SCAN single point with band energies (12 atoms, 750 k-points, bands at 224 k-points, spin-polarised): 1.8 min on 4 vCPUs (AMD EPYC 9R45).", "r²SCAN single point with band energies (12 atoms, 750 k-points, bands at 223 k-points, spin-polarised): 33 s on 16 vCPUs (AMD EPYC).", "Together these used 4.8 vCPU-hours and 17 s of an H100."]}}